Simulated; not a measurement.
{"subject": "ZnSe with Cu on 3.12% of the Zn sites (6.9×10²⁰ cm⁻³)", "series": ["Dopants on 3.12% of the Zn sites of ZnSe (6.9×10²⁰ cm⁻³)", "Cu on Zn in ZnSe"], "host": {"name": "ZnSe", "space_group": "F-43m", "conventional_vectors_ang": {"a": [5.667, 0.0, 0.0], "b": [0.0, 5.667, 0.0], "c": [0.0, 0.0, 5.667]}, "about": "Its lattice was relaxed beforehand in our DFT code, with r²SCAN.", "conduction_edge_at": "Γ", "valence_edge_at": "Γ"}, "cell": {"about": "One neutral dopant in a periodic cell with the undoped lattice, so the dopants form an ordered array, all of them substitutional, with no pairs, clusters or compensating defects. It doesn't show whether so much can be dissolved, or how much of it would be active in a real sample. In particular, one neutral dopant can't form a negative DX centre by taking another's electron.", "formula": "Zn31Se32Cu", "nearest_dopants_apart_ang": 11.3, "vectors_ang": [[11.333, 0.0, 0.0], [0.0, 11.333, 0.0], [0.0, 0.0, 11.333]]}, "structure": {"method": "r²SCAN in VASP 6.6.1 (our patched build), on a k-mesh of 3×3×3, through Γ, with our own optimiser. PBEsol first relaxed 6 starts with no symmetry in a cell of 64 atoms: the dopant on its site, with its neighbours moved out or in, with a bond broken in either of two ways, and shaken. r²SCAN then relaxed the lowest few there, each with the symmetry that it nearly had, and the best once more with no symmetry and a bond stretched. A form with less symmetry is taken only if it's lower by about 0.03 eV. In r²SCAN, a dopant whose valence differs from the replaced atom's began with a moment, and unless one is given lost it, or was lower without it. A hybrid's own relaxation, which wasn't run, might trap a carrier that this leaves free.", "site": "Zn site, beside 4 Se", "point_group": "-43m", "keeps_the_site's_symmetry": true, "dopant's_move_ang": 0.0, "bonds_ang": ["Se 2.416", "Se 2.416", "Se 2.416", "Se 2.416"], "moment_bohr_magnetons": 0.83, "the_replaced_atom's_bonds_ang": ["Se 2.454", "Se 2.454", "Se 2.454", "Se 2.454"], "atoms_near_the_dopant_ang": ["Cu 0.000 0.000 0.000", "Se -1.395 1.395 -1.395", "Se -1.395 -1.395 1.395", "Se 1.395 1.395 1.395", "Se 1.395 -1.395 -1.395", "Zn 0.010 2.819 2.819", "Zn -0.011 2.819 -2.819", "Zn -0.011 -2.819 2.819", "Zn 0.010 -2.819 -2.819", "Zn 2.819 0.010 2.819", "Zn 2.819 -0.011 -2.819", "Zn 2.819 2.819 0.010", "Zn 2.819 -2.819 -0.011", "Zn -2.819 -0.011 2.819", "Zn -2.819 0.010 -2.819", "Zn -2.819 2.819 -0.011", "Zn -2.819 -2.819 0.010"]}, "lattice_strain": {"method": "r²SCAN in VASP 6.6.1 (our patched build): the doped cell's stress, less the undoped cell's and corrected for the plane waves' cutoff and the forces left on its atoms, over the host's stiffness. This is the strain that would free the cell, to first order, averaged over the dopant's orientations. It includes the free carriers' own effect. The bands below are at the undoped lattice, and the gap's further change is the undoped host's under this strain, in r²SCAN.", "known_error": "Against measured lattices, for 17 dopants in Si, Ge, diamond, GaAs, GaSb and two oxides, the median error in the strain over the dopants' density was 0.25 Å³, or 9%, with every sign right, which passed our check. In those oxides, Nb's in SrTiO₃ was 1% too large, and Sn's in In₂O₃ 37% too small. It has no layered host.", "mean_linear_strain_percent": -0.118, "linear_strain_over_the_dopants'_density_ang3": -1.72, "gap's_further_change_eV": 0.015}, "bands": {"method": "Each method is a self-consistent run in VASP 6.6.1 (our patched build) on the structure above, with a Gaussian smearing of 0.08 eV and no spin–orbit coupling. Our own script unfolds its orbitals by projecting them on the host's Bloch states. A doped cell's band edge is where most of the weight of the host's edge state has gone, so the dopant's own states may lie in the gap beyond it. Where the dopant splits degenerate states, an edge or valley is the mean of those that fold onto one k-point of the cell. Changes are from the same cell with no dopant, and an edge's own shift is against the mean potential at the cores of the host's atoms beyond the dopant's neighbours. A share on an atom is that of the weight within all the atoms' spheres. Carriers count as free where over half of their orbital (or 35%, if that gives a whole number of them) lies on the host's few states nearest the edge, or nearly all on its nearest dozen, and the edge itself holds some. Two filled orbitals that share one such state evenly count as one. The plane waves reach 430 eV, with the PAW files Cu_GW, Se_GW and Zn_GW. Levels are from the doped cell's valence edge, and their ranges are over the k-points that were run. The dopant's own are the states with over a quarter of their weight on it, within the energies that were looked at. For these levels, an edge that isn't well defined is taken as the undoped cell's, aligned by the potential at the cores, or, in a cell with no free carriers or partly filled band, as its lowest empty level, if that is higher.", "known_error": "Which of a dopant's carriers are bound, and its own levels, weren't checked against measurements, and one dopant in a cell can't be a mixture of charge states. Mo on 6.25% of In₂O₃'s In sites has no free electrons here in HSE06, though measured Mo-doped films have 2 to 5×10²⁰ cm⁻³. In our tests on F in ZnO and Al in Si, a cutoff of 620 eV with finer grids moved the meta-GGAs' change of gap, Fermi level and mass by at most 1%. For Al in 54 atoms of Si, a finer k-mesh moved HSE06's by 3%, 1% and under 1%. The array's shape matters. For 147 dopants in two shapes of cell, scaled to one concentration, r²SCAN's change of gap differed by a median of 0.012 eV (28% of it), and for one in ten by over 0.04 eV, or more than its own size. ", "r²SCAN, a meta-GGA": {"k_mesh": "6×6×6, shifted off Γ", "spin": "It was started with a moment, and the array's moments are all parallel. An edge's level is the two spins' mean.", "outcome": "The dopant mixes so strongly with the host's valence band that its holes are neither clearly free nor clearly bound, so they are given no number, Fermi level or mass.", "moment_bohr_magnetons": {"cell": 0.88, "in_the_dopant's_sphere": 0.25, "in_its_neighbours'": 0.2}, "undoped_gap_eV": 1.851, "conduction_edge": {"shift_eV": 0.042, "weight_kept_percent": 100, "on_the_dopant_percent": 0.9, "minority_spin_over_majority_eV": 0.004}, "valence_edge": {"note": "It isn't well defined, since the dopant spreads its weight over levels that lie well apart.", "split_in_the_minority_spin_between": [{"shift_eV": -0.315, "weight_percent": 30}, {"shift_eV": 0.244, "weight_percent": 69}]}, "impurity_bands_in_the_gap": [{"spin": "minority", "mean_eV": 0.13, "range_eV": [0.03, 0.24], "filled_percent": 54, "on_the_dopant_percent": 38, "on_its_neighbours_percent": 25, "can_hold_electrons": 2}], "dopant's_own_levels": [{"shell": "d", "lies": "in the valence band", "spin": "majority", "mean_eV": -0.21, "range_eV": [-0.52, -0.06], "filled_percent": 100, "on_the_dopant_percent": 33}, {"shell": "d", "lies": "in the gap", "spin": "minority", "mean_eV": 0.06, "range_eV": [-0.31, 0.23], "filled_percent": 73, "on_the_dopant_percent": 43}], "energies_looked_at_eV": [-1.1, 4.3]}, "TASK, a meta-GGA made for band gaps": {"k_mesh": "6×6×6, shifted off Γ", "spin": "It was started with a moment, and the array's moments are all parallel. An edge's level is the two spins' mean.", "outcome": "The dopant mixes so strongly with the host's valence band that its holes are neither clearly free nor clearly bound, so they are given no number, Fermi level or mass.", "moment_bohr_magnetons": {"cell": 0.98, "in_the_dopant's_sphere": 0.32, "in_its_neighbours'": 0.23}, "undoped_gap_eV": 2.813, "conduction_edge": {"shift_eV": 0.034, "weight_kept_percent": 100, "on_the_dopant_percent": 0.8, "minority_spin_over_majority_eV": 0.005}, "valence_edge": {"note": "It isn't well defined, since the dopant spreads its weight over levels that lie well apart.", "split_in_the_minority_spin_between": [{"shift_eV": -0.3, "weight_percent": 35}, {"shift_eV": 0.279, "weight_percent": 64}]}, "impurity_bands_in_the_gap": [{"spin": "minority", "mean_eV": 0.17, "range_eV": [0.09, 0.28], "filled_percent": 53, "on_the_dopant_percent": 43, "on_its_neighbours_percent": 25, "can_hold_electrons": 2}], "dopant's_own_levels": [{"shell": "d", "lies": "in the valence band", "spin": "majority", "mean_eV": -0.22, "range_eV": [-0.53, -0.08], "filled_percent": 100, "on_the_dopant_percent": 33}, {"shell": "d", "lies": "in the gap", "spin": "minority", "mean_eV": 0.12, "range_eV": [-0.01, 0.27], "filled_percent": 71, "on_the_dopant_percent": 47}], "energies_looked_at_eV": [-1.0, 5.1]}, "LAK, a meta-GGA made for gaps and bonding": {"k_mesh": "6×6×6, shifted off Γ", "spin": "It was started with a moment, and the array's moments are all parallel. An edge's level is the two spins' mean.", "outcome": "The dopant mixes so strongly with the host's valence band that its holes are neither clearly free nor clearly bound, so they are given no number, Fermi level or mass.", "moment_bohr_magnetons": {"cell": 0.98, "in_the_dopant's_sphere": 0.3, "in_its_neighbours'": 0.24}, "undoped_gap_eV": 2.323, "conduction_edge": {"shift_eV": 0.037, "weight_kept_percent": 100, "on_the_dopant_percent": 0.9, "minority_spin_over_majority_eV": 0.007}, "valence_edge": {"note": "It isn't well defined, since the dopant spreads its weight over levels that lie well apart.", "split_in_the_minority_spin_between": [{"shift_eV": -0.285, "weight_percent": 35}, {"shift_eV": 0.275, "weight_percent": 64}]}, "impurity_bands_in_the_gap": [{"spin": "minority", "mean_eV": 0.17, "range_eV": [0.09, 0.27], "filled_percent": 52, "on_the_dopant_percent": 42, "on_its_neighbours_percent": 25, "can_hold_electrons": 2}], "dopant's_own_levels": [{"shell": "d", "lies": "in the valence band", "spin": "majority", "mean_eV": -0.24, "range_eV": [-0.53, -0.09], "filled_percent": 100, "on_the_dopant_percent": 31}, {"shell": "d", "lies": "in the gap", "spin": "minority", "mean_eV": 0.12, "range_eV": [-0.02, 0.26], "filled_percent": 71, "on_the_dopant_percent": 47}], "energies_looked_at_eV": [-0.9, 4.6]}, "no_result": {"HSE06": "It wasn't run in this cell."}}, "run_times": ["PBEsol relaxation of a doped cell in VASP, 6 runs (64 atoms): 391 to 905 s each on 8 vCPUs (AMD EPYC, Intel Xeon).", "r²SCAN relaxation of a doped cell in VASP, 4 runs (64 atoms): 2,110 to 10,110 s each on 32 vCPUs (AMD EPYC, Intel Xeon).", "r²SCAN stress of the doped cell in VASP (64 atoms): 3,417 s on 32 vCPUs (AMD EPYC).", "r²SCAN stress of the undoped cell in VASP (64 atoms): 1,134 s on 32 vCPUs (AMD EPYC).", "r²SCAN bands of the doped cell in VASP (64 atoms): 2,624 s on 32 vCPUs (AMD EPYC).", "r²SCAN bands of the undoped cell in VASP (64 atoms): 1,264 s on 32 vCPUs (Intel Xeon).", "r²SCAN bands of the undoped cell with carriers in a uniform background in VASP (64 atoms): 1,247 s on 32 vCPUs (AMD EPYC).", "TASK bands of the doped cell in VASP (64 atoms): 7,636 s on 32 vCPUs (AMD EPYC).", "TASK bands of the undoped cell in VASP (64 atoms): 1,152 s on 32 vCPUs (Intel Xeon).", "TASK bands of the undoped cell with carriers in a uniform background in VASP (64 atoms): 2,470 s on 32 vCPUs (AMD EPYC).", "LAK bands of the doped cell in VASP (64 atoms): 1,982 s on 32 vCPUs (AMD EPYC).", "LAK bands of the undoped cell in VASP (64 atoms): 1,129 s on 32 vCPUs (AMD EPYC).", "LAK bands of the undoped cell with carriers in a uniform background in VASP (64 atoms): 803 s on 32 vCPUs (Intel Xeon)."]}